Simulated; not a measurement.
{"formula": "BaCu2O2", "space_group": "I4_1/amd", "property": "point defect", "of": {"defect": "Ba on Cu's site"}, "method": {"name": "HSE06 supercell at one k-point, with the atoms held where r²SCAN left them after a search in PBEsol, and corrected for its size", "program": "VASP 6.6.1, with our DFT code for the band gap and the permittivities, and pydefect 0.10.1 for the correction", "known_error": "This sort of defect wasn't checked systematically, but donors' levels deeper than 0.1 eV were 0.3 eV from measured ones on average, and anion vacancies' 0.5 eV."}, "notes": ["Charges from +1 to −1 were calculated, in a supercell of 50 atoms whose images lie 10.0 Å apart. There, at one mean-value k-point, away from Γ, VASP relaxed seven defect structures with PBEsol, and then, with r²SCAN, the best at each charge that the defect held. A relaxation stops, often at its first step in the second functional, once it is predicted to gain under 4 meV more in the first or 8 meV in the second, and that gain is counted. One that runs out of steps may have up to 50 meV left. The size correction (after Kumagai and Oba) uses a static permittivity of 11.0 to 16.5 by axis.", "A DX centre isn't ruled out, since the search has missed that deep state of charge −1 in other such donors. Only the nearest neighbours are listed, so longer bonds may be left out.", "The remaining notes are on the crystal's structure and ground state.", "r²SCAN puts Cu's and Ag's filled d levels too high, so such a compound's gap is typically 0.8 to 1.5 eV too narrow, and can close."], "caution": "Some of these results are doubtful; see the notes after them.", "values": {"host_band_gap_eV": 2.58, "stable_charges": [1, 0], "further_charges_may_be_stable": true, "transition_levels": [{"charges": "+1/0", "above_valence_band_eV": 2.56, "below_conduction_band_eV": 0.02, "kind": "shallow donor"}]}, "structure": {"origin_choice": 2, "cell": {"a": 5.729, "c": 10.033}, "sites": [["Ba", "4a", 0, 0.75, 0.125], ["Cu", "8d", 0, 0, 0.5], ["O", "8e", 0, 0.25, 0.1372]], "relaxed_in": "r²SCAN", "starting_structure": "a measured one from the Crystallography Open Database"}, "ground_state": {"method": "r²SCAN", "program": "our DFT code", "energy_above_hull_meV_per_atom": 0, "magnetic_order": "none"}, "notes_on_the_results": {"notes": ["VASP then ran HSE06 on two of the defect's structures and on the perfect cell, with the atoms held. Those are the states that were stable in r²SCAN or might become so, and the hybrid hasn't tested any other charge. The valence-band top is the perfect cell's highest level, moved by r²SCAN's step from its k-point to the true top, and the gap of 2.6 eV is HSE06's by our DFT code.", "As the Fermi level rises through the gap, the defect's charge goes from +1 to 0. (+1/0) is shallow: no deeper state of its electron was found, and a hydrogen-like model with a calculated band mass of 0.36 free-electron masses binds it by roughly 0.023 eV. No negative state was found to be stable in the gap.", "Counting from the valence-band top, the study from r²SCAN's energies, in the same gap, has (+1/0) shallow, about 0.023 eV from the conduction-band bottom by a hydrogen-like model.", "At a charge of +1, it has 5 O at 2.50 to 2.76 Å and 3 Cu at 2.99 to 3.03 Å, where Cu had 2 O at 1.83 Å and 2 Cu at 2.86 to 3.22 Å, and lies 1.3 Å off the site, and 3 Cu atoms have moved 0.9 Å away from the defect's site.", "A shallow level's depth isn't the hybrid's own, since the model takes its mass and permittivity from the study in r²SCAN. HSE06 often makes so wide a gap too narrow, by a few tenths of an eV or, in the widest, by over 2 eV, so levels may lie further from one edge or both than is given, and one just inside the true gap may be missed."]}, "run_times": {"this_property": ["Our DFT code, r²SCAN single point (10 atoms, 75 k-points): 9 s on 4 vCPUs (Intel Xeon Platinum 8259CL).", "Our DFT code, HSE06 single point (10 atoms, 75 k-points): 19 s on 16 vCPUs (AMD EPYC).", "Our DFT code, r²SCAN single point with band energies (10 atoms, 5×5×5 k-mesh, bands at 4 k-points): 8 s on 4 vCPUs (AMD EPYC).", "Our DFT code, r²SCAN DFPT Γ-point phonons, permittivity and Born charges with their ground state (10 atoms, 5×5×5 k-mesh, 5×5×5 k-mesh for the density and further k-points of its own for the field's response): 31 s on 16 vCPUs (AMD EPYC).", "pydefect, finite-size charge corrections, 8 runs: 2 s each on 4 vCPUs (AMD EPYC), summing to 16 s.", "Its runs, timed or not, include those on the perfect crystal, and the semilocal search for the defect's structures."]}}